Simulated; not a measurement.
{"formula": "Tl5Ce2Br12", "space_group": "C2/m", "property": "Bader charges", "method": {"name": "r²SCAN+U (U = 1 eV on Ce), with Bader's analysis of the density", "program": "our DFT code", "known_error": "In our tests on over 100 crystals, our DFT code's and VASP's mean charges of an element differed by 0.01 e in the median, and by about 0.3 e at most, in perchlorates, where our DFT code's match a calculation with all the electrons."}, "notes": ["Sites are numbered by element in the order of the structure's list, and are given only where an element's atoms differ by 0.05 e or more.", "A Bader charge is not an oxidation state: in a salt it's usually smaller, and in an alloy it also counts how the atoms share the space.", "Our own script averages the atoms' charges, and gives any maximum of the density on a bond between two like atoms of a non-metal or metalloid to those atoms.", "The values leave out spin–orbit coupling.", "The remaining notes are on the crystal's structure and ground state.", "In our tests on UO₂, CeO₂ and CeF₃, the gap in r²SCAN+U was about 1 to 3 eV too narrow (against the measured gaps in Chen and Kaltsoyannis, J. Phys. Chem. C 126, 11426, 2022; Lukens et al., Chemical Science, 2023; and Itoh et al., Journal of Luminescence, 2009).", "r²SCAN+U can choose the wrong magnetic order, or give one to a crystal that really has none."], "caution": "The crystal's structure or ground state is in some doubt; see the notes after the results.", "structure": {"cell": {"a": 17.712, "b": 8.738, "c": 10.14, "beta": 109.66}, "sites": [["Tl", "2a", 0, 0, 0], ["Tl", "4i", 0.2787, 0, 0.1142], ["Tl", "4i", 0.3134, 0, 0.6906], ["Ce", "4h", 0, 0.2545, 0.5], ["Br", "4i", -0.0027, 0, 0.6885], ["Br", "4i", 0.4942, 0, 0.2952], ["Br", "8j", 0.1279, 0.236, 0.0555], ["Br", "8j", 0.1706, 0.2719, 0.595]], "relaxed_in": "r²SCAN+U (U = 1 eV on Ce)", "starting_structure": "a calculated one from the Alexandria database"}, "values": {"mean_charges_e": {"Tl": 0.76, "Ce": 1.98, "Br": -0.65}, "charges_of_unlike_sites_e": {"Tl1": 0.88, "Tl2": 0.72, "Tl3": 0.73, "Br1": -0.67, "Br2": -0.67, "Br3": -0.59, "Br4": -0.68}, "mean_basin_volumes_Å3": {"Tl": 32.7, "Ce": 21.0, "Br": 41.6}}, "ground_state": {"method": "r²SCAN+U", "program": "our DFT code", "energy_above_hull_meV_per_atom": 96, "magnetic_order": "ferromagnetic", "kind_of_order_is_decided_in_this_method": false}, "notes_on_the_results": {"notes": ["The basins leave out 5% of the cell, where the density is under 0.001 electrons per bohr³.", "The remaining notes are on the crystal's structure and ground state.", "The crystal's relaxation moved far from the starting structure.", "The magnetic order is undecided, since the lowest states are too close to rank with confidence."]}, "run_times": {"this_property": ["Our DFT code, r²SCAN+U single point with Bader charges (19 atoms, 100 k-points, spin-polarised): 93 s on 16 vCPUs (Intel Xeon)."]}}